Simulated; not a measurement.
{"formula": "La2Pd2In", "space_group": "Cmmm", "property": "orbital make-up of the electronic states", "method": {"name": "r²SCAN, with Löwdin's projections of the states", "program": "our DFT code", "known_error": "In our tests on 61 crystals, our DFT code and VASP agreed within 0.05 eV on a centre and 1 point on a share nine times in ten, but another choice of orbitals often changes a share by 10 to 60% of itself, and typically moves a centre by 0.1 eV, or by 0.3 for an early metal's d and 0.7 for a metal's p."}, "notes": ["Our DFT code projects the states on free atoms' orbitals, made orthogonal by Löwdin's method, and our own script averages over energy, so counts and shares are approximate.", "A shell's centre is the mean energy of the middle 80% of its filled states, over all its element's atoms, and its marks are the means around their 10% and 90% points. Its count includes its share of the bonds, so a formally empty shell has one too.", "Energies are from the Fermi level, and states are counted down to −12 eV, or −17 for La 5d, In 5s and In 5p. A shell may have gaps between its marks, so its centre is a mean and needn't be a level. Weight in a distant band can pull a mark far out, and the centre too.", "Densities of states are of both spins, and are converged to about 5%, except beside narrow peaks and in dips. Those at the Fermi level are averaged over about 0.1 eV, so beside a steep edge they take in its tail.", "The rest of the states lies in shells that aren't named, such as most elements' outer s, or in no orbital, as between the atoms. Most metals' empty p shells aren't projected on, so their neighbours' counts and shares take in part of that weight.", "The d shell of La is wide enough to take in part of the neighbours' states, so its weight in the filled states and at the Fermi level can be too high.", "The f shell of La is empty in the free atom, so its count is mixed in from other states, and its weight in the filled states and at the Fermi level depends much on the projection.", "These states are calculated without spin–orbit coupling, which would split In 5p."], "caution": "The crystal's structure or ground state is in some doubt; see the notes after the results.", "structure": {"cell": {"a": 4.221, "b": 15.396, "c": 3.916}, "sites": [["La", "4i", 0, 0.1328, 0], ["Pd", "4j", 0, 0.3113, 0.5], ["In", "2c", 0.5, 0, 0.5]], "relaxed_in": "r²SCAN", "starting_structure": "a calculated one from the Alexandria database"}, "values": {"filled_shells": {"La 5d": {"electrons_per_atom": 2.0, "centre_eV": -2.23, "lower_mark_eV": -4.7, "upper_mark_eV": -0.3}, "La 4f": {"electrons_per_atom": 0.2, "centre_eV": -2.01, "lower_mark_eV": -3.9, "upper_mark_eV": -0.2}, "Pd 4d": {"electrons_per_atom": 9.2, "centre_eV": -3.3, "lower_mark_eV": -4.1, "upper_mark_eV": -2.2}, "In 5s": {"electrons_per_atom": 1.2, "centre_eV": -5.37, "lower_mark_eV": -6.3, "upper_mark_eV": -2.4}, "In 5p": {"electrons_per_atom": 2.0, "centre_eV": -1.54, "lower_mark_eV": -3.8, "upper_mark_eV": -0.3}}, "states_at_the_fermi_level_per_eV_per_atom": 0.61, "mean_states_per_eV_per_atom_in_ranges_from_the_fermi_level": {"−1.5 to 0 eV": 0.6, "−0.3 to 0 eV": 0.63, "0 to 0.3 eV": 0.52, "0 to 1.5 eV": 0.71}, "shares_at_the_fermi_level_percent": {"La 5d": 55, "In 5p": 19, "Pd 4d": 7, "La 4f": 5, "In 5s": 1, "the rest": 13}, "states_at_the_fermi_level_per_eV_per_atom_of_its_element": {"La 5d": 0.83, "La 4f": 0.076, "Pd 4d": 0.11, "In 5s": 0.021, "In 5p": 0.58}}, "ground_state": {"method": "r²SCAN", "program": "our DFT code", "energy_above_hull_meV_per_atom": 22, "magnetic_order": "none"}, "notes_on_the_results": {"notes": ["Within 1.5 eV of the Fermi level the density of states, per eV and atom and averaged over about 0.1 eV, is highest (1.12) at the upper end of that range. Within 1.5 eV of the Fermi level it is lowest (0.43) at −0.90 eV.", "The remaining notes are on the crystal's structure and ground state.", "The crystal lies 22 meV per atom above another structure of this formula, one from the Materials Project in space group P4/mbm."]}, "run_times": {"this_property": ["Our DFT code, r²SCAN single point with density of states (5 atoms, 9×9×9 k-mesh, 4,352-point k-mesh for the density of states): 45 s on 16 vCPUs (Intel Xeon)."]}}